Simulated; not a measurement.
{"formula": "BiAsO4", "space_group": "I4_1/a", "property": "Seebeck coefficient against doping and temperature", "of": {"carriers": "holes"}, "method": {"name": "Boltzmann equation at a constant relaxation time, on HSE06's bands with spin–orbit coupling, as our own script fitted them to its levels and r²SCAN's", "program": "The DFT code and BoltzTraP2 26.3.1", "known_error": "In our only tests with gaps over 1 eV in r²SCAN, on three oxides and TiCoSb, whose gaps reach 2.2 eV, it fell short of all 14 measured coefficients, typically by a third."}, "notes": ["BoltzTraP2 interpolated the bands from 318 k-points that symmetry leaves distinct, and misses further points near the edges by about 1 meV.", "Each mass is that of one parabolic band with as many holes and the same conductivity or Seebeck coefficient.", "The values without an axis are for grains of all orientations side by side.", "While one sign of carrier conducts, the coefficient depends on how the relaxation time changes with energy, and not on its length. The second set of values has scattering in proportion to the density of states, which in doped crystals missed measurements by more, nearly always falling short, and sometimes had the wrong sign.", "Doping only moves the Fermi level in the static crystal's bands, which is crude at 10²¹ per cm³. Phonon drag and polarons are left out, and whether the crystal can be so doped or so heated isn't calculated.", "The remaining notes are on the crystal's structure and ground state.", "With spin–orbit coupling a gap in r²SCAN is usually too narrow, so it needn't be nearer the real one than the gap without."], "caution": "Some of these results are doubtful; see the notes after them.", "values": {"net_doping_per_cm3": [1e+18, 1e+19, 1e+20, 1e+21], "seebeck_coefficient_microvolt_per_K": {"300 K": [633, 436, 244, 90], "600 K": [727, 528, 332, 149], "900 K": [775, 577, 379, 188]}, "seebeck_coefficient_with_scattering_by_density_of_states_microvolt_per_K": {"300 K": [567, 370, 182, 39], "600 K": [664, 466, 271, 100], "900 K": [724, 526, 329, 148]}, "seebeck_coefficient_by_axis_microvolt_per_K": {"a": {"300 K": [635, 437, 245, 92], "600 K": [728, 530, 334, 150], "900 K": [776, 578, 380, 188]}, "c": {"300 K": [629, 432, 240, 84], "600 K": [721, 523, 327, 145], "900 K": [772, 574, 376, 187]}}, "conductivity_over_relaxation_time_1e18_per_ohm_m_s": {"300 K": [0.023, 0.23, 2.2, 19], "600 K": [0.018, 0.18, 1.8, 16], "900 K": [0.015, 0.15, 1.5, 14]}, "conductivity_over_relaxation_time_by_axis_1e18_per_ohm_m_s": {"a": {"300 K": [0.025, 0.25, 2.5, 21], "600 K": [0.021, 0.21, 2.0, 18], "900 K": [0.017, 0.17, 1.7, 16]}, "c": {"300 K": [0.018, 0.18, 1.7, 14], "600 K": [0.014, 0.14, 1.3, 11], "900 K": [0.011, 0.11, 1.1, 9.7]}}, "fermi_level_below_the_valence_band_top_eV": {"300 K": [-0.13, -0.07, 0.0, 0.1], "600 K": [-0.31, -0.19, -0.07, 0.07], "900 K": [-0.53, -0.35, -0.17, 0.03]}, "conductivity_mass_in_electron_masses": {"300 K": [1.2, 1.2, 1.3, 1.5], "600 K": [1.5, 1.5, 1.6, 1.8], "900 K": [1.9, 1.9, 1.9, 2.1]}, "seebeck_mass_in_electron_masses": {"300 K": [3.0, 3.0, 3.0, 3.2], "600 K": [3.0, 3.0, 3.0, 3.0], "900 K": [2.9, 2.9, 2.9, 2.9]}, "highest_power_factor_over_relaxation_time_1e10_W_per_m_K2_s": {"300 K": 17, "600 K": 35, "900 K": 48}, "doping_at_that_power_factor_per_cm3": {"300 K": 4e+20, "600 K": 8e+20, "900 K": 1e+21}, "seebeck_coefficient_at_that_power_factor_microvolt_per_K": {"300 K": 141, "600 K": 166, "900 K": 188}, "gap_of_these_bands_eV": 3.84}, "structure": {"origin_choice": 2, "cell": {"a": 5.096, "c": 11.702}, "sites": [["Bi", "4a", 0, 0.25, 0.125], ["As", "4b", 0, 0.25, 0.625], ["O", "16f", 0.14, 0.0044, 0.7023]], "relaxed_in": "r²SCAN", "starting_structure": "a calculated one from the Materials Project"}, "ground_state": {"method": "r²SCAN", "program": "dft", "energy_above_hull_meV_per_atom": 0, "magnetic_order": "none"}, "notes_on_the_results": {"notes": ["The bands are r²SCAN's, corrected by a fit to HSE06's own levels at 38 k-points. Near the edges the fit misses a point that is left out of it by about 3 meV, on average.", "The bands have a gap of 3.84 eV, against a gap of 3.05 eV in r²SCAN with spin–orbit coupling.", "Within 0.3 eV of their top, the valence bands have maxima at a point near k = (0.39, 0.02, 0.01) (4 valleys). Here k is in the reciprocal axes of the conventional cell. Valleys with a barrier of under 15 meV between them count as one.", "The highest power factor is sought among the dopings of 10¹⁷ to 10²¹ per cm³ that give the coefficient the carriers' own sign, and leave the Fermi level within 0.5 eV of the gap. At 900 K it is still rising at one of those limits.", "The remaining notes are on the crystal's structure and ground state.", "Without spin–orbit coupling, a wide gap in r²SCAN of an oxide of Bi is typically within about 10% of the measured edge of absorption."]}, "run_times": {"this_property": ["r²SCAN+SOC single point with band energies, 6 runs (12 atoms, 75 k-points): from 6 s (bands at 9 k-points) to 25 s (bands at 125 k-points) on 16 vCPUs (AMD EPYC), summing to 90 s.", "Gaussian-process model of a hybrid's correction to the bands, 3 runs: 1 to 2 s each on 4 vCPUs (AMD EPYC), summing to 5 s.", "HSE06+SOC single point with band energies, 2 runs (12 atoms, 32 k-points, light settings): 44 s (bands at 12 k-points) and 51 s (bands at 18 k-points) on 16 vCPUs (AMD EPYC).", "BoltzTraP2, band interpolation and Boltzmann transport (12 atoms, 6 bands, 318 irreducible k-points): 4 s on 4 vCPUs (AMD EPYC).", "BoltzTraP2, band interpolation and search for valleys (12 atoms, 6 bands, 318 irreducible k-points): 3 s on 4 vCPUs (AMD EPYC).", "Together these used 50 vCPU-minutes."]}}